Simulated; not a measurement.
{"fragment": "TaF5", "formula": "TaF5", "covered_by": "CH3*, 10 in the cell, or 7.2 a nm²", "face": "Al₃Ta(110)", "about": "Part of a network of reactions for the thermal atomic layer deposition of Al3Ta on itself. The slab was cut from the crystal at rev-vdW-DF2's lattice (a = 3.846, c = 8.550 Å), and is 8.1 Å thick, with its lowest 57% of atoms held and Al outermost. In rev-vdW-DF2 it had the lowest surface energy of 23 endings of 9 low-index faces that aren't polar, each in its smallest cell, at chemical potentials midway between those of the film's equilibria with its two neighbouring solids. In rev-vdW-DF2's tests of this slab with Cl, CO and an adatom, a finer k-mesh than the energies' moved an energy of adsorption by up to 0.01 eV (0.7%), a wider cell (where the site was the same) by 0.01 eV (0.6%), and more held layers by 0.04 eV (2.3%), where the percentages are of those energies' mean size.", "method": "Plane-wave PAW DFT in our DFT code. rev-vdW-DF2 made the structures and vibrations, from starts that learned potentials proposed, and r²SCAN+rVV10, optB88-vdW and RPBE are single points on those structures. optB88-vdW is close kin to rev-vdW-DF2, so their agreement shows little. RPBE has no dispersion, so it binds large fragments too weakly, to the slab and to each other. A star marks what is adsorbed. Energies are electronic, with no zero-point energy unless they say so. PET-MAD ran with D3 dispersion. The slab is Al66Ta18, with its lowest 48 atoms held, in a cell of 1.40 nm² by 27.5 Å, with a dipole correction. Its k-mesh is 2×2 shifted for structures and 3×3 for energies, which are extrapolated from a Gaussian smearing of 0.2 eV. Each energy had a search for lower electronic states. rev-vdW-DF2's also tested for a magnet, and the other methods have spin only where it found one. In a bond or a structure the slab's atoms are marked (s) and the layer's (l), and z is from the slab's highest atom under the layer alone. Atoms count as bonded within 1.22 times the sum of their covalent radii plus 0.1 Å, and hollows of different stacking aren't told apart. Wavenumbers are with the slab held still, so by the reduced mass the stretch of a bond to one of its atoms is too low, by up to about half where that atom is much the lighter. The layer is held still too, so the stretch of a heavy atom's bond to one of its light atoms can be several times too low. The layer's copies are spectators, and whatever the equation names is added to them. Every structure has that same count, which stay whole on the slab but are arranged anew, and its energy is taken against the layer alone, as its own search arranged it, which needn't be the lowest way. What is added can squeeze the spectators into the rest of a small cell, which can cost more than on a wide face at this coverage. Only a metal atom that is added, bare or in a complex, may bond to spectators, and not if one of its ligands is their like. Any other bond to one counts as another species, and so as another step. Whether such a layer would form, or last at a process's temperature, isn't tested here.", "the_layer_alone_in_rev-vdW-DF2": {"copies_by_their_bonds": {"C to 1 Al": 9, "C to 1 Al and 1 Ta; H to 1 Ta": 1}}, "known_errors": ["Against 9 binding energies of H, O and small molecules on Ru, Rh and Ir, derived from measurements, the mean absolute error was 0.33 eV (29% of the mean size) in rev-vdW-DF2, 0.49 (43%) in r²SCAN+rVV10, 0.33 (29%) in optB88-vdW and 0.29 (25%) in RPBE. In rev-vdW-DF2, all of them were too strong. RPBE's error is mostly that of NH₃ and two alkanes, which it binds too weakly or not at all. In rev-vdW-DF2, 7 differences between them of over 0.2 eV (0.61 on average) were 25% off, and 100% had the right sign. So rev-vdW-DF2 missed our pass mark (0.2 eV and 25%, with differences under 50% off and 85% right in sign). Trends between faces are barely tested. No measured case had a halogen, a precursor or a large ligand, or was on Mo or a compound.", "In all 26 whole reactions that were checked against tabulated enthalpies (of metal halides, carbonyls and RuO₄), all four methods put the way from the gaseous precursor to the film too far uphill, by a mean 1.6 to 1.9 eV a molecule (47% to 57% of the mean size). Their spread doesn't show this error, and how it's shared among the steps is unknown.", "That check is of clean faces. Among spectators only two values were checked, water's binding among O on Ru and CO's barrier to burning among O on Rh (with 0.44 of a layer, against the measured 0.5), and the mean absolute error was 0.18 eV (20% of the mean size) in rev-vdW-DF2, 0.33 (37%) in r²SCAN+rVV10, 0.18 (21%) in optB88-vdW and 0.27 (30%) in RPBE. These are too few for a pass.", "A lower arrangement may exist. A fragment that is no step's reactant has seldom had such a start.", "Of 161 random states and tops on covered faces, a search twice as long from another seed found one lower by over 0.1 eV for 29 (18%), by 1.12 eV at most, and only a higher one for 25. It found one for 1 of the 2 that had none.", "In 14 random cases with no spin in the narrower cells, VASP's r²SCAN+rVV10 gave the saddles' heights over their two ends within 0.008 eV of this program's on average (1.0% of their mean size), and 0.04 eV at worst."], "search": "The learned potential PET-MAD relaxed 56 starts, and then 32 changes to the lowest. The starts brought the free molecule down onto the layer or into a hole in it, or took its poses from the clean face, so a lower form may lie behind a barrier. Some were set aside, as one of the slab's atoms left its site (4 starts); a spectator rose out of contact with the slab (3 starts). Another learned potential relaxed the lowest again. DFT relaxed 5 of the proposed structures.", "reaction": "TaF5(g) → TaF5*", "its_energy_eV": {"covered": {"rev-vdW-DF2": -0.57, "r²SCAN+rVV10": -1.29, "optB88-vdW": -0.56, "RPBE": 1.66, "range": "2.95 eV, 289% of their mean size (0.73 eV without RPBE)", "signs": "differ, but only by RPBE's"}, "clean": {"rev-vdW-DF2": -2.21, "r²SCAN+rVV10": -2.57, "optB88-vdW": -2.34, "RPBE": -0.88}}, "rise_from_the_clean_face_eV": {"rev-vdW-DF2": 1.64, "r²SCAN+rVV10": 1.28, "optB88-vdW": 1.78, "RPBE": 2.54, "range": "1.26 eV, 70% of their mean size (0.50 eV without RPBE)", "signs": "agree"}, "in_rev-vdW-DF2": {"bonded": "Ta to 4 Al and 1 Ta; F to 1 Al (×3); Ta to a spectator's C", "bonded_on_the_clean_face": "Ta to 4 Al and 1 Ta; F to 1 Al (×4)", "bonds_to_the_slab_Å": {"Ta1–Al(s)": [2.89, 2.98, 3.04, 3.25], "Ta1–Ta(s)": [2.96], "F3–Al(s)": [1.8], "F5–Al(s)": [1.82], "F6–Al(s)": [1.82]}, "own_bonds_Å": {"Ta1–F2": 1.91, "Ta1–F3": 2.19, "Ta1–F4": 1.9, "Ta1–F5": 2.18, "Ta1–F6": 2.17}, "bader_charge_e": -1.6, "bader_charges_e": {"Ta1": 2.25, "F2": -0.63, "F3": -0.85, "F4": -0.67, "F5": -0.85, "F6": -0.84}, "work_function_eV": {"the_layer_alone": 4.8, "with_it": 4.9}, "to_the_nearest_spectators_Å": ["Ta1–C(l) 2.38", "F6–H(l) 2.19", "F6–H(l) 2.22", "F5–H(l) 2.30"], "structure_Å": "Ta1 0.00 0.00 1.41; F2 0.59 0.21 3.22; F3 1.70 1.38 1.35; F4 -1.86 -0.03 1.83; F5 1.76 -1.29 1.42; F6 -0.64 2.07 1.49; Ta(s) 0.29 0.08 -1.54; Al(s) 1.66 -1.89 -0.30; Al(s) -1.03 2.23 -0.29; Al(s) -1.05 -2.17 -0.18; Al(s) 1.73 2.19 -0.26; C(l) -0.55 -2.26 1.94; H(l) -2.61 2.27 2.41; H(l) -0.77 4.28 1.32; H(l) 3.55 -2.70 1.71"}, "doubts": ["Some of these results are doubtful; see the notes after them."], "notes_on_the_results": {"doubts": ["In rev-vdW-DF2 1 of 5 starts of TaF5* didn't stay as they were. The lowest of those moved an atom of the surface by 2.3 Å, 1.15 eV below the given state, which may be short-lived."]}, "run_times": ["a search for a fragment's layers with the learned potential PET-MAD (172 atoms): 5,309 s on 16 vCPUs (AMD EPYC).", "anneals by molecular dynamics, and relaxations with a learned potential, and not DFT (124 atoms): 147 s on one shared H100.", "relaxations with a learned potential, and not DFT, 2 runs (124 to 130 atoms): 3 to 4 s each on one shared H100.", "rev-vdW-DF2 relaxation of a slab in our DFT code, 10 runs (124 to 130 atoms): 135 to 753 s each on 16 vCPUs (AMD EPYC, Intel Xeon).", "rev-vdW-DF2 single point on a slab in our DFT code, with a search for lower electronic states, 5 runs (124 to 130 atoms): 32 to 558 s each on 16 vCPUs (AMD EPYC, Intel Xeon).", "a search for a fragment's poses with the learned potential PET-MAD (90 atoms): 678 s on 16 vCPUs (AMD EPYC).", "a search for a fragment's poses among spectators with the learned potential PET-MAD (130 atoms): 1,190 s on 16 vCPUs (AMD EPYC).", "r²SCAN+rVV10 single point on a slab in our DFT code, with a search for lower electronic states, 2 runs (124 to 130 atoms): 177 s each on 16 vCPUs (AMD EPYC).", "optB88-vdW single point on a slab in our DFT code, with a search for lower electronic states, 2 runs (124 to 130 atoms): 83 to 102 s each on 16 vCPUs (Intel Xeon).", "RPBE single point on a slab in our DFT code, with a search for lower electronic states, 2 runs (124 to 130 atoms): 53 to 107 s each on 16 vCPUs (AMD EPYC, Intel Xeon).", "rev-vdW-DF2 force constants of an adsorbate by finite differences in our DFT code (130 atoms): 618 s on 16 vCPUs (AMD EPYC).", "rev-vdW-DF2 relaxation with a molecule's height held in our DFT code, with the learned potential PET-MAD choosing the steps, 2 runs (130 atoms): 527 to 745 s each on 16 vCPUs (AMD EPYC, Intel Xeon)."]}